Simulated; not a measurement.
{"formula": "Sc3MgRh", "space_group": "C2/m", "property": "magnetic ground state among collinear orders", "method": {"name": "r²SCAN", "program": "dft", "known_error": "On metals with no moment on V to Ni or in an f shell in our tests, it told rightly whether a magnet has a net moment or is an antiferromagnet in 4 of 7, gave moments to 7 of 18 that have no magnetic order, and made weak magnets' moments several times too large. Its competing phases and elements may have used any of our builds. Put on one zero, their energies agreed within 0.13 meV per atom in nine of ten, but about one magnetic run in fifty ended in another state."}, "notes": ["The moments are spins alone, and a site's is that within a sphere whose radius is about 0.4 of its atom's shortest bond.", "A label such as Sc2 counts that element's sites, in the structure's order.", "The polarisation is averaged over about 0.1 eV.", "r²SCAN can give a metal moments that are too large, or that the real one lacks, and can choose the wrong order."], "caution": "Some of these results are doubtful; see the notes after them.", "values": {"magnetic_order": "ferromagnetic", "kind_of_order_is_decided_in_this_method": false, "net_moment_μB_per_formula_unit": 0.91, "magnetisation_T": 0.1, "site_moments_μB": {"Sc2": 0.22, "Sc3": 0.25}, "spin_polarisation_at_fermi_level_percent": 26, "list_of_orders": [{"order": "parallel spins", "energy_meV_per_magnetic_atom": 0}, {"order": "spins opposed in none of the Sc2–Sc2 pairs at 3.11 Å, none of the Sc3–Sc3 pairs at 3.47 Å, none at 5.66 Å, all of the Sc2–Sc3 pairs at 6.42 Å and all of the Sc3–Sc3 pairs at 7.29 Å", "energy_meV_per_magnetic_atom": 0.3}, {"order": "spins opposed in none of the Sc3–Sc3 pairs at 3.47 Å, all at 5.66 Å and none at 7.29 Å (0.3 μB on only half of the Sc)", "energy_meV_per_magnetic_atom": 0.6}, {"order": "spins opposed in all of the Sc2–Sc2 pairs at 3.11 Å, all of the Sc3–Sc3 pairs at 3.47 Å, all at 5.66 Å, none of the Sc2–Sc3 pairs at 6.42 Å and all of the Sc3–Sc3 pairs at 7.29 Å (0.2 μB on only half of the Sc)", "energy_meV_per_magnetic_atom": 11.4}]}, "structure": {"cell": {"a": 17.554, "b": 3.337, "c": 7.35, "beta": 102.45}, "sites": [["Sc", "4i", 0.0015, 0, 0.2084], ["Sc", "4i", 0.183, 0, 0.879], ["Sc", "4i", 0.1925, 0, 0.313], ["Mg", "4i", 0.4023, 0, 0.4541], ["Rh", "4i", 0.4042, 0, 0.9434]], "relaxed_in": "r²SCAN", "starting_structure": "a calculated one from the Alexandria database"}, "ground_state": {"method": "r²SCAN", "program": "dft", "energy_above_hull_meV_per_atom": 40}, "notes_on_the_results": {"notes": ["By their coarse meshes of k-points, the list's energies can be several meV off.", "The magnetic order is undecided, since the lowest states are too close to rank with confidence. One of them has opposed spins and no net moment, and the values are for another.", "No state is clearly lower than this one, of those found from 25 collinear starts. The list's distances and energies, per magnetic atom, are from rougher runs with fewer k-points, on the structure relaxed from parallel spins. With the two compared states relaxed and with the full k-points, the best other state (spins opposed in none of the Sc3–Sc3 pairs at 3.47 Å, all at 5.66 Å and none at 7.29 Å) lies 0.2 meV per magnetic atom lower. That is so slight that parallel spins are shown by convention. The list leaves out further states, from +6.2 up. The atoms that count as magnetic here are 2/3 of the Sc."]}}